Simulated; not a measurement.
{"formula": "RuIn3", "space_group": "P4_2/mnm", "property": "relaxed structure and ground state", "method": {"name": "r²SCAN", "program": "dft", "in_general": "The crystal is relaxed with density functional theory in a plane-wave PAW code, using r²SCAN, a meta-GGA functional, with spin. DFT starts from a learned potential's guess (PET-MAD or PET-OMat) where that lies near the starting structure, and from the starting structure too where the guess goes far. A few collinear magnetic orders are tried wherever a moment survives, and the relaxation keeps the starting symmetry unless such an order lowers it. All this is at 0 K, for perfectly ordered crystals, without zero-point energy, spin–orbit coupling, a Hubbard U or long-range dispersion forces."}, "values": {"volume_Å3_per_atom": 22.5, "density_g_per_cm3": 8.22, "formation_energy_eV_per_atom": -0.243, "cohesive_energy_eV_per_atom": 3.62, "band_gap_eV": 0.39, "least_direct_gap_eV": 0.77, "magnetic_order": "none"}, "structure": {"cell": {"a": 7.023, "c": 7.298}, "sites": [["Ru", "4f", 0.1561, 0.1561, 0], ["In", "4c", 0, 0.5, 0], ["In", "8j", 0.3449, 0.3449, 0.2636]], "relaxed_in": "r²SCAN", "starting_structure": "a calculated one from the Materials Project", "before_relaxation": {"space_group": "P4_2/mnm", "cell": {"a": 7.029, "c": 7.314}, "sites": [["Ru", "4f", 0.1559, 0.1559, 0], ["In", "4c", 0, 0.5, 0], ["In", "8j", 0.3447, 0.3447, 0.2635]]}}, "notes_on_the_results": {"notes": ["Relaxed RuIn₃: space group P4_2/mnm, 16 atoms in the primitive cell, 22.50 Å³ per atom, 8.22 g/cm³", "Neighbours: Ru has 8 In (2 at 2.65, 2 at 2.69 and 4 at 2.78 Å) and 1 Ru at 3.10 Å. In1 has 2 Ru at 2.65 Å (180° apart) and 8 In (4 at 3.17 and 4 at 3.28 Å). In2 has 3 Ru (1 at 2.69 and 2 at 2.78 Å) and 6 In at 3.08 to 3.45 Å.", "Formation energy: −0.243 eV per atom, from hcp Ru (space group P6_3/mmc) and tetragonal In (space group I4/mmm).", "Magnetism: no moments survive from a start with parallel spins.", "Band gap (r²SCAN): 0.39 eV, indirect, from a point near k = (0.46, 0.42, 0.5) to a point near k = (0, 0, 0.4). The least direct gap is 0.77 eV, at a point near k = (0.4, 0.4, 0). Here k is in the reciprocal axes of the conventional cell."]}, "run_times": {"this_calculation": ["r²SCAN single point, 3 runs (16 atoms): from 15 s (128 k-points) to 16 s (36 k-points, spin-polarised) on 4 vCPUs (AMD EPYC), summing to 46 s.", "r²SCAN relaxation (16 atoms, 48 k-points, 4 steps): 18 s on 4 vCPUs (AMD EPYC).", "r²SCAN single point with band energies, 2 runs (16 atoms, 108 k-points): 10 s (bands at 34 k-points) and 11 s (bands at 60 k-points) on 16 vCPUs (AMD EPYC).", "r²SCAN single point with band energies (16 atoms, 108 k-points, bands at 20 k-points): 18 s on 4 vCPUs (AMD EPYC).", "Together these used 11 vCPU-minutes."]}}